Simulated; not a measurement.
{"formula": "AgGa4Al7", "space_group": "P-3m1", "property": "optical response and colour of a metal", "method": {"name": "r²SCAN", "program": "dft", "known_error": "In our tests on 21 metals, its reflectance near 633 nm missed the measured one by 4 percentage points in the median, but by 19 to 28 in copper, TiN and AuAl₂, and in an earlier test by 38 in VN."}, "notes": ["The spectrum is that of independent particles, without local fields or spin–orbit coupling. The free electrons' damping isn't calculated, but taken as 0.1 eV. The transitions between bands are smeared by 0.1 eV, and their lifetimes, which would smooth peaks and dips, are left out.", "A reflectance is a flat surface's at normal incidence, and the colour is that of its mirror reflection in daylight. They and ε are means over polarisations. The film is free-standing and has that mean ε, and the sunlight is AM1.5G. The sphere is far smaller than the wavelength, and a value for a range is a mean over photon energy.", "The lowest plasmon is taken as the first energy at which ε₁ rises through zero with an ε₂ under 2, or under 5 if that zero is sharp. The strongest peak of energy loss can lie far higher. Over 8 eV ε₁ often grazes zero, so the plasmon can be many eV wide, and another zero could have counted. Its energy hasn't been tested against measurement."], "values": {"unscreened_plasma_energy_of_free_electrons_eV": 9.41, "least_unscreened_plasma_energy_over_polarisations_eV": 8.81, "polarisation_of_plasmon_and_onset": "none, as they are those of the mean ε", "lowest_plasmon_eV": 14.7, "interband_onset_eV": null, "reflectance_percent": {"450 nm": 90, "550 nm": 90, "633 nm": 91, "650 nm": 91}, "permittivity_at_633_nm": {"ε1": -53, "ε2": 22}, "interband_ε2": {"0.5 eV": 278, "0.75 eV": 139, "1 eV": 83, "1.25 eV": 58, "1.5 eV": 40, "2 eV": 20, "3 eV": 6.8, "5 eV": 1.4}, "plasmonic_quality_−ε1/ε2_at_633_nm": 2.5, "colour_CIELAB": {"L*": 96, "a*": 0, "b*": 0, "C*": 0}, "sunlight_absorbed_by_an_opaque_piece_percent": 9, "daylight_through_a_10_nm_film_percent": 8, "width_of_hyperbolic_range_eV": 0.0, "absorption_of_a_small_sphere_in_water_um2_per_um3": {"400 to 700 nm": 2.7, "700 to 1350 nm": 0.69}, "mean_interband_ε2_from_800_to_2500_nm": 103}, "structure": {"cell": {"a": 2.884, "c": 27.327}, "sites": [["Ag", "1a", 0, 0, 0], ["Ga", "2d", "1/3", "2/3", 0.1658], ["Ga", "2d", "1/3", "2/3", 0.4158], ["Al", "1b", 0, 0, 0.5], ["Al", "2c", 0, 0, 0.2492], ["Al", "2d", "1/3", "2/3", 0.6682], ["Al", "2d", "1/3", "2/3", 0.9174]], "relaxed_in": "r²SCAN", "starting_structure": "a calculated one from the Alexandria database"}, "ground_state": {"method": "r²SCAN", "program": "dft", "energy_above_hull_meV_per_atom": 67, "magnetic_order": "none"}, "notes_on_the_results": {"notes": ["The free electrons' plasma energy is 9.41 eV (9.7 across c and 8.8 along c). With the transitions between bands, the lowest plasmon lies at 14.70 eV, where the mean ε₁ rises through zero and ε₂, with the free electrons' part, is 0.19.", "The mean ε₂ of the transitions between bands is already over 1 at 0.3 eV, the lowest energy that is looked at, so no onset is given. A clear window, in which it stays under 1 just above the plasmon, is looked for only where the plasmon lies under 5 eV.", "The absorption of a small sphere of it in water has no strong, clear peak between 0.5 and 5 eV, but rises to 28 μm² per μm³ by 5 eV. The sphere's plasmon needs ε₁ near −3.5 and a small ε₂."]}, "run_times": {"this_property": ["r²SCAN single point with independent-particle optics (12 atoms, 441 k-points, 111 bands, k·p interpolation between the k-points): 89 s on 4 vCPUs (AMD EPYC)."]}}